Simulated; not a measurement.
{"fragment": "CH2CH2OH", "formula": "C2H5O", "covered_by": "hfac*, 2 in the cell, or 1.3 a nm²", "abbreviations": {"hfac": "hexafluoroacetylacetonate, C5HO2F6"}, "face": "Rh(111)", "about": "Part of a network of reactions for the thermal atomic layer deposition of Rh on itself. The slab was cut from the crystal at rev-vdW-DF2's lattice (a = 3.811 Å), and is 6.6 Å thick, with its lowest 50% of atoms held. In rev-vdW-DF2's tests of this slab with Cl, CO and an adatom, a finer k-mesh than the energies' moved an energy of adsorption by up to 0.01 eV (0.6%), a wider cell (where the site was the same) by 0.04 eV (2.1%), and more held layers by 0.06 eV (3.0%), where the percentages are of those energies' mean size. The clean slab has no moment in rev-vdW-DF2, but r²SCAN+rVV10 has a magnetic state that is 3 meV an atom lower, which isn't used.", "method": "Plane-wave PAW DFT in our DFT code. rev-vdW-DF2 made the structures and vibrations, from starts that learned potentials proposed, and r²SCAN+rVV10, optB88-vdW and RPBE are single points on those structures. optB88-vdW is close kin to rev-vdW-DF2, so their agreement shows little. RPBE has no dispersion, so it binds large fragments too weakly, to the slab and to each other. A star marks what is adsorbed. Energies are electronic, with no zero-point energy unless they say so. PET-MAD ran with D3 dispersion. The slab is Rh100, with its lowest 50 atoms held, in a cell of 1.57 nm² by 25 Å, with a dipole correction. Its k-mesh is 2×2 shifted for structures and 3×3 for energies, which are extrapolated from a Gaussian smearing of 0.2 eV. Each energy had a search for lower electronic states. rev-vdW-DF2's also tested for a magnet, and the other methods have spin only where it found one. In a bond or a structure the slab's atoms are marked (s) and the layer's (l), and z is from the slab's highest atom under the layer alone. Atoms count as bonded within 1.22 times the sum of their covalent radii plus 0.1 Å, and hollows of different stacking aren't told apart. Wavenumbers are with the slab held still, so by the reduced mass the stretch of a bond to one of its atoms is too low, by up to about half where that atom is much the lighter. The layer is held still too, so the stretch of a heavy atom's bond to one of its light atoms can be several times too low. The layer's copies are spectators, and whatever the equation names is added to them. Every structure has that same count, which stay whole on the slab but are arranged anew, and its energy is taken against the layer alone, as its own search arranged it, which needn't be the lowest way. What is added can squeeze the spectators into the rest of a small cell, which can cost more than on a wide face at this coverage. Only a metal atom that is added, bare or in a complex, may bond to spectators, and not if one of its ligands is their like. Any other bond to one counts as another species, and so as another step. Whether such a layer would form, or last at a process's temperature, isn't tested here.", "the_layer_alone_in_rev-vdW-DF2": {"copies_by_their_bonds": {"C to 1 Rh (×3); O to 1 Rh; O to 2 Rh": 2}}, "known_errors": ["Against 9 binding energies of H, O and small molecules on Ru, Rh and Ir, derived from measurements, the mean absolute error was 0.33 eV (29% of the mean size) in rev-vdW-DF2, 0.49 (43%) in r²SCAN+rVV10, 0.33 (29%) in optB88-vdW and 0.29 (25%) in RPBE. In rev-vdW-DF2, all of them were too strong. RPBE's error is mostly that of NH₃ and two alkanes, which it binds too weakly or not at all. In rev-vdW-DF2, 7 differences between them of over 0.2 eV (0.61 on average) were 25% off, and 100% had the right sign. So rev-vdW-DF2 missed our pass mark (0.2 eV and 25%, with differences under 50% off and 85% right in sign). Trends between faces are barely tested. No measured case had a halogen, a precursor or a large ligand, or was on Mo or a compound.", "That check is of clean faces. Among spectators only two values were checked, water's binding among O on Ru and CO's barrier to burning among O on Rh (with 0.44 of a layer, against the measured 0.5), and the mean absolute error was 0.18 eV (20% of the mean size) in rev-vdW-DF2, 0.33 (37%) in r²SCAN+rVV10, 0.18 (21%) in optB88-vdW and 0.27 (30%) in RPBE. These are too few for a pass.", "A lower arrangement may exist. A fragment that is no step's reactant has seldom had such a start.", "Of 161 random states and tops on covered faces, a search twice as long from another seed found one lower by over 0.1 eV for 29 (18%), by 1.12 eV at most, and only a higher one for 25. It found one for 1 of the 2 that had none.", "In 14 random cases with no spin in the narrower cells, VASP's r²SCAN+rVV10 gave the saddles' heights over their two ends within 0.008 eV of this program's on average (1.0% of their mean size), and 0.04 eV at worst."], "search": "The learned potential PET-MAD relaxed 73 starts, and then 32 changes to the lowest. Some were set aside, as it broke up (6 starts); it bonded to a spectator (1 start). Another learned potential relaxed the lowest again. DFT relaxed 4 of the proposed structures.", "reaction": "2 CH4(g) + H2O(g) → CH2CH2OH* + 2.5 H2(g)", "its_energy_eV": {"covered": {"rev-vdW-DF2": 1.03, "r²SCAN+rVV10": 1.03, "optB88-vdW": 0.92, "RPBE": 2.41, "range": "1.49 eV, 111% of their mean size (0.11 eV without RPBE)", "signs": "agree"}, "clean": {"rev-vdW-DF2": 1.39, "r²SCAN+rVV10": 1.38, "optB88-vdW": 1.34, "RPBE": 2.63}}, "rise_from_the_clean_face_eV": {"rev-vdW-DF2": -0.36, "r²SCAN+rVV10": -0.36, "optB88-vdW": -0.42, "RPBE": -0.22, "range": "0.20 eV, 59% of their mean size (0.06 eV without RPBE)", "signs": "agree"}, "in_rev-vdW-DF2": {"bonded": "C to 1 Rh; O to 1 Rh", "bonded_on_the_clean_face": "C to 1 Rh; O to 1 Rh", "bonds_to_the_slab_Å": {"C1–Rh(s)": [2.1], "O7–Rh(s)": [2.14]}, "own_bonds_Å": {"C1–H2": 1.1, "C1–H3": 1.1, "C1–C4": 1.51, "C4–H5": 1.11, "C4–H6": 1.1, "C4–O7": 1.46, "O7–H8": 0.99}, "bader_charge_e": 0.0, "bader_charges_e": {"C1": -0.12, "H2": 0.03, "H3": 0.03, "C4": 0.44, "H5": 0.04, "H6": 0.03, "O7": -1.04, "H8": 0.61}, "work_function_eV": {"the_layer_alone": 5.93, "with_it": 5.53}, "wavenumbers_cm-1": "87 116 148 230 306 401 460 630 656 851 887 997 1059 1078 1188 1278 1337 1380 1416 2904 2936 2949 2996 3403", "to_the_nearest_spectators_Å": ["H8–O(l) 1.96", "H3–F(l) 2.57"], "structure_Å": "C1 0.00 0.00 1.98; H2 0.02 -1.03 2.39; H3 -0.97 0.45 2.23; C4 1.15 0.79 2.58; H5 0.98 0.99 3.65; H6 2.10 0.24 2.47; O7 1.39 2.07 1.94; H8 0.82 2.81 2.26; Rh(s) 0.03 -0.25 -0.11; Rh(s) 1.40 2.08 -0.20; O(l) 0.35 4.66 1.82; F(l) -2.11 2.72 2.63"}, "notes": ["Some of the clean face's values are from a cell of another width."], "run_times": ["a search for a fragment's layers with the learned potential PET-MAD (184 atoms): 4,902 s on 16 vCPUs (AMD EPYC).", "anneals by molecular dynamics, and relaxations with a learned potential, and not DFT (128 atoms): 99 s on one shared H100.", "relaxations with a learned potential, and not DFT, 2 runs (128 to 136 atoms): 1 to 2 s each on one shared H100.", "rev-vdW-DF2 relaxation of a slab in our DFT code, 8 runs (128 to 136 atoms): 215 to 786 s each on 16 vCPUs (AMD EPYC, Intel Xeon).", "rev-vdW-DF2 single point on a slab in our DFT code, with a search for lower electronic states, 4 runs (128 to 136 atoms): 104 to 2,424 s each on 16 vCPUs (AMD EPYC, Intel Xeon).", "a search for a fragment's poses with the learned potential PET-MAD (108 atoms): 574 s on 16 vCPUs (Intel Xeon).", "a search for a fragment's poses among spectators with the learned potential PET-MAD (136 atoms): 548 s on 16 vCPUs (AMD EPYC).", "r²SCAN+rVV10 single point on a slab in our DFT code, with a search for lower electronic states, 2 runs (128 to 136 atoms): 439 to 762 s each on 16 vCPUs (AMD EPYC, Intel Xeon).", "optB88-vdW single point on a slab in our DFT code, with a search for lower electronic states, 2 runs (128 to 136 atoms): 211 to 548 s each on 16 vCPUs (Intel Xeon).", "RPBE single point on a slab in our DFT code, with a search for lower electronic states, 2 runs (128 to 136 atoms): 91 to 103 s each on 16 vCPUs (AMD EPYC).", "rev-vdW-DF2 force constants of an adsorbate by finite differences in our DFT code, 2 runs (136 atoms): 870 to 1,694 s each on 16 vCPUs (AMD EPYC, Intel Xeon)."]}